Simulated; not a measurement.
{"formula": "C7H4Cl2O", "space_group": "P2_1/c", "property": "orbital make-up of the electronic states", "method": {"name": "r²SCAN+rVV10, with Löwdin's projections of the states", "program": "our DFT code", "known_error": "In our tests on 61 crystals, our DFT code and VASP agreed within 0.05 eV on a centre and 1 point on a share nine times in ten, but another choice of orbitals often changes a share by 10 to 60% of itself, and typically moves a centre by 0.1 eV, or by 0.3 for an early metal's d and 0.7 for a metal's p."}, "notes": ["Our DFT code projects the states on free atoms' orbitals, made orthogonal by Löwdin's method, and our own script averages over energy, so counts and shares are approximate.", "A shell's centre is the mean energy of the middle 80% of its filled states, over all its element's atoms, and its marks are the means around their 10% and 90% points. Its count includes its share of the bonds, so a formally empty shell has one too.", "What a shell has below the lowest energy that is counted, as in the 2s bands of N, O and F, is left out, so its count can be short.", "Energies are from the valence-band top, and states are counted down to −12 eV. A shell may have gaps between its marks, so its centre is a mean and needn't be a level. Weight in a distant band can pull a mark far out, and the centre too.", "The shares of the highest filled and the lowest empty state are means over any states that are degenerate with them. Those within 0.3 eV can differ, since a flatter band nearby can outweigh that state.", "The rest of the states lies in shells that aren't named, such as most elements' outer s, or in no orbital, as between the atoms.", "The remaining notes are on the crystal's structure and ground state.", "In a crystal of molecules, the gap in r²SCAN+rVV10 was typically 35 to 45% narrower than by G₀W₀ in our tests."], "values": {"filled_shells": {"C 2p": {"electrons_per_atom": 2.7, "centre_eV": -4.84, "lower_mark_eV": -9.4, "upper_mark_eV": -0.7}, "H 1s": {"electrons_per_atom": 0.7, "centre_eV": -5.68, "lower_mark_eV": -9.9, "upper_mark_eV": -2.2}, "O 2p": {"electrons_per_atom": 4.6, "centre_eV": -3.35, "lower_mark_eV": -6.5, "upper_mark_eV": -0.1}, "Cl 3p": {"electrons_per_atom": 5.0, "centre_eV": -2.97, "lower_mark_eV": -6.2, "upper_mark_eV": -1.0}}, "shares_within_0.3_eV_of_the_valence_band_top_percent": {"C 2p": 39, "O 2p": 35, "Cl 3p": 19, "H 1s": 5, "the rest": 2}, "shares_within_0.3_eV_of_the_conduction_band_bottom_percent": {"C 2p": 74, "O 2p": 19, "Cl 3p": 3, "the rest": 4}, "shares_of_the_highest_filled_state_percent": {"O 2p": 59, "C 2p": 21, "H 1s": 9, "Cl 3p": 8, "the rest": 2}, "shares_of_the_lowest_empty_state_percent": {"C 2p": 75, "O 2p": 18, "Cl 3p": 4, "the rest": 3}}, "structure": {"cell": {"a": 3.748, "b": 13.502, "c": 12.898, "beta": 90.06}, "sites": [["C", "4e", 0.058, 0.2245, 0.4679], ["C", "4e", 0.0844, 0.6291, 0.6817], ["C", "4e", 0.0835, 0.1034, 0.9103], ["C", "4e", 0.1166, 0.7027, 0.1262], ["C", "4e", 0.137, 0.1441, 0.5416], ["C", "4e", 0.1523, 0.1758, 0.9838], ["C", "4e", 0.1849, 0.7262, 0.7008], ["H", "4e", -0.0307, 0.0777, 0.5322], ["H", "4e", 0.1407, 0.5727, 0.7393], ["H", "4e", 0.1615, 0.0276, 0.9254], ["H", "4e", 0.3188, 0.7457, 0.7722], ["O", "4e", 0.3693, 0.1461, 0.6074], ["Cl", "4e", 0.2542, 0.5821, 0.153], ["Cl", "4e", 0.3393, 0.1365, 0.0996]], "relaxed_in": "r²SCAN+rVV10", "starting_structure": "a measured one from the Crystallography Open Database"}, "ground_state": {"method": "r²SCAN+rVV10", "program": "our DFT code", "energy_above_hull_meV_per_atom": 292, "magnetic_order": "none"}, "run_times": {"this_property": ["Our DFT code, r²SCAN+rVV10 single point with density of states (56 atoms, 63 k-points, 300-point k-mesh for the density of states): 4.2 min on 16 vCPUs (Intel Xeon)."]}}